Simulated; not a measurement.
{"formula": "LaScTe3", "space_group": "Pnma", "property": "spin–orbit splittings at the band edges", "method": {"name": "r²SCAN with spin–orbit coupling", "program": "dft", "known_error": "In our tests on 11 semiconductors with no atom heavier than tellurium, r²SCAN's split-off energies were typically 5% under the measured ones (in Carrier and Wei, arXiv:cond-mat/0403409), while its gaps are usually too narrow, and its spin splittings have had only one test against measurement (Sakano et al., arXiv:1205.3005)."}, "notes": ["The bands, and so the gap, were made self-consistent with spin–orbit coupling, with no atom moved.", "The crystal has an inversion, which with time reversal keeps every level twofold, so no band's spins are split.", "The remaining notes are on the crystal's structure and ground state.", "Without spin–orbit coupling, a narrow gap in r²SCAN+rVV10 of a compound of Sb, Te, Hg or Tl can be too wide as well as too narrow.", "With spin–orbit coupling a gap in r²SCAN+rVV10 is usually too narrow, so it needn't be nearer the real one than the gap without."], "caution": "The crystal's structure or ground state is in some doubt; see the notes after the results.", "values": {"r²SCAN_gap_without_the_coupling_eV": 0.95, "r²SCAN_gap_with_the_coupling_eV": 0.71, "valence_top_at": "Γ", "conduction_bottom_at": "Γ", "valence_spin_splitting_meV": 0, "valence_spin_splitting_coefficient_α_eV_Å": 0, "conduction_spin_splitting_meV": 0, "conduction_spin_splitting_coefficient_α_eV_Å": 0}, "structure": {"cell": {"a": 8.122, "b": 10.736, "c": 7.233}, "sites": [["La", "4c", 0.1159, 0.25, 0.4497], ["Sc", "4a", 0, 0, 0], ["Te", "4c", 0.4699, 0.25, 0.6372], ["Te", "8d", 0.1805, 0.5607, 0.6647]], "relaxed_in": "r²SCAN+rVV10", "starting_structure": "a guess, made by putting other elements into another crystal's structure, and relaxing or resizing it with learned potentials"}, "ground_state": {"method": "r²SCAN+rVV10", "program": "dft", "energy_above_hull_meV_per_atom": 2, "magnetic_order": "none"}, "notes_on_the_results": {"notes": ["Without the coupling, the valence edge at Γ has three levels within 176 meV. With it, the second pair of levels there lies 121 meV lower than the first, and the third 721 meV lower. The closest fit to one threefold level has a split-off energy of 648 meV. That doesn't count as a value, since without the coupling another level lies 440 meV lower, and the coupling here may be strong enough to mingle the two.", "Without the coupling, the conduction edge isn't a threefold level that lies clear of the other bands, so it gets no split-off energy.", "The remaining notes are on the crystal's structure and ground state.", "Learned potentials relaxed some other structures of this formula and put them higher, and DFT didn't calculate them, so one may still be lower.", "The ground state's band edges weren't searched for again with spin–orbit coupling, so its gap with that may be too wide."]}, "run_times": {"this_property": ["r²SCAN single point (20 atoms, 24 k-points): 21 s on 4 vCPUs (AMD EPYC).", "r²SCAN single point (20 atoms, 72 k-points): 9 s on 16 vCPUs (AMD EPYC).", "r²SCAN single point with band energies, 2 runs (20 atoms, 36 k-points): 12 s (bands at 14 k-points) and 29 s (bands at 72 k-points) on 16 vCPUs (AMD EPYC).", "r²SCAN+SOC single point with band energies (20 atoms, 24 k-points, with a search for the band edges over many further k-points): 42 s on 16 vCPUs (AMD EPYC).", "Together these used 26 vCPU-minutes."]}}